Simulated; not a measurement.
{"defect": "N in place of O", "place": "2.1 Å from the electrode's outer plane at interface 1", "stack": "amorphous ZrO₂ between TiN(001) electrodes", "series": ["N in place of O, in a stack of amorphous ZrO₂ between TiN(001) electrodes, by its depth", "Impurities in place of O at interface 1, in a stack of amorphous ZrO₂ between TiN(001) electrodes, by the element", "N in place of O at the interface, for amorphous ZrO₂ between electrodes, by the electrode"], "model": "The clean cell has 286 atoms and an area of 116 Å², with sides of 10.8 and 10.8 Å. It repeats the electrode and the oxide with no vacuum, so it's a shorted capacitor with two interfaces, whose outer planes of metal are 19.0 Å apart. The electrode is 5 atomic planes of rock-salt TiN(001). It has r²SCAN's lattice. The oxide has its exact formula, with no further oxygen for the electrode. So thin a glass lies partly in layers along the electrodes. The learned potential PET-MAD melted the oxide and cooled it over 19 ps to its bulk's density, with springs that kept the electrode whole and the layers from mixing. r²SCAN took the lowest of 2 such stacks, moved oxygen between its faces and its middle to let out a frozen charge, tried 28 local disturbances on it (none of the last round lowered it by over 0.06 eV), and relaxed its atoms and period. It is one model, and a real interface has many structures. A barrier comes from a straight line through the oxide's inner potentials, extended towards the metal, though in a glass they can bend. ", "method": "Plane-wave PAW DFT, with waves that fade out about a cutoff of 510 eV and end at 561, a shifted 2×2×1 k-mesh and 0.2 eV of Gaussian smearing, extrapolated to none. The meta-GGA r²SCAN relaxed all the atoms. The screened hybrid HSE06, the meta-GGA LAK and the GGA PBEsol are single points on its structures. Each functional's last run had a search for lower electronic states, and a free spin unless a note says otherwise. A hybrid gives the oxide the widest gap of these, and is the least suited to the metal. The learned potential PET-MAD relaxed 15 starts at this site. r²SCAN relaxed 2 of the resulting forms. Before r²SCAN's lowest form was chosen, another learned potential relaxed 64 distortions of the best so far, and r²SCAN relaxed 1 of the new forms that it gave. The lattice is the clean stack's. Every formation energy includes r²SCAN's step to a 4×4×1 mesh, which is −0.02 eV. The oxide's band edges are its bulk's in the same functional, lined up by the potential at its inner atoms. A glass's lie in the tails of its bands. The cell is neutral, so any charge on the defect comes from the electrodes, whose Fermi level sets it. Every value is for this cell's 8.6 × 10¹³ defects per cm², with no correction to a lone defect. Inside the oxide that density favours smaller charges, lowers a positive defect's levels and raises a negative one's. No value has vibrations or temperature.", "known_errors": "Against 10 measured barriers for electrons, in stacks with stoichiometric interfaces, HSE06 was 1.34 eV off on average (42% of their size), mostly too low. That failed our check, as it did no better between like cases than predicting no change. Against 8 measured barriers for electrons, in stacks with oxidised interfaces, HSE06 was 0.80 eV off on average (25% of their size), mostly too low. That failed our check, as it did no better between like cases than predicting no change. A defect's shift of the barrier had the measured sign in 9 of 9 cases in HSE06, as a median over sites, though 7 of those medians were under 0.1 eV. No formation energy or size of a shift was checked. Where this model's barriers differ from a real gate's, a defect inside the oxide can take another charge there, and its energy differs by about its charge times that. In r²SCAN, doubling the cell's area (at one k-point) lowered the formation energies of charged defects inside the oxide by 0.07 to 0.21 eV in HfO₂ (four cases, averaging 3.5% of their mean size) and by 0.4 to 0.5 eV in SiO₂ (three, 23%). It moved two in amorphous Al₂O₃ by −0.1 and +0.7 eV, the second of which had rebuilt the small cell's glass, and two at an interface by up to 0.06 eV. A harder search, from other random starts, agreed within 0.02 eV in 22 of 23 sampled cases, and lowered one O vacancy in a glass by 1.4 eV (23%). Both used only PET-MAD. Further starts from another learned potential lowered 5 of 50 cases by over 0.1 eV, by a median of 0.4 eV (19%) and up to 4.8, and the method says whether this case had those. No search annealed, so a lower form can still be missed, above all in a glass.", "notes": ["In r²SCAN O162 and O269 have moved in a chain, so in effect one O has left its site, 3.8 Å from the electrode's outer plane at interface 1, in the amorphous ZrO₂, for a place 2.6 Å away and 2.0 Å from the electrode's outer plane at interface 1. So the values are of the defect together with that rearrangement.", "In r²SCAN the bonding also changed over 5 Å from the defect (O139–Zr210, O221–Zr275 and O174–Zr223), which is particular to this model, and the bands' shifts include that dipole.", "The barrier's shift is this form's, and not the defect's in general. In r²SCAN another form, in which no atom has left its site, is 0.81 eV higher, and at this cell's density shifts it by +0.13 eV instead of −0.16.", "In HSE06, LAK, r²SCAN and PBEsol the oxide's inner atoms hold a little charge at the Fermi level, in the tails of the electrode's states or in states of their own.", "In HSE06 the spins of far atoms differ from the clean stack's, which adds noise to that energy."], "conventions": "A formation energy exchanges atoms with N₂ molecules and O₂ molecules. Edges and peaks count from the Fermi level, and the near atoms' places from the defect, with z rising through the oxide from interface 1 to 2. The barrier runs from the Fermi level to the oxide's conduction edge. The bands' shift fades towards a far electrode because the two are shorted. The barrier's shift follows that of the bands back to the nearer interface, and a positive one raises the electrode's effective work function. A peak is one in the density of Kohn–Sham states on the oxide's atoms near the defect, between −5 and +2.8 eV, and isn't a charge transition level. An orbital of both spins that lay wholly on those atoms would count as two states.", "the_site_in_the_clean_stack_in_r²SCAN": [{"atom": "O247", "bonds_angstrom": ["Ti 2.03", "Zr 2.21", "Zr 2.23", "Zr 2.30"], "bader_charge": -1.36}], "shift_of_that_barrier_eV": {"HSE06": -0.21, "LAK": -0.17, "r²SCAN": -0.16, "PBEsol": -0.12}, "agreement_of_the_functionals": {"formation_energy": "the same sign in all, with a spread of 0.80 eV, or 41% of its mean size", "shift_of_the_barrier": "the same sign in all, with a spread of 0.09 eV, or 55% of its mean size"}, "relaxed_structure": {"r²SCAN": {"bonds_angstrom": {"N287": {"Ti117": 2.1, "Zr160": 2.11, "Zr203": 2.15, "Zr285": 2.18}}, "new_bonds_between_host_atoms_angstrom": {"Ti109–O269": 2.03, "O139–Zr210": 2.56, "O162–Zr200": 2.26, "O221–Zr275": 2.65}, "broken_bonds_angstrom": {"Zr160–O178": 2.86, "O174–Zr223": 2.9, "Zr200–O269": 4.37, "O269–Zr281": 4.18}, "largest_move_of_a_host_atom_angstrom": {"within 5 Å": 2.46, "beyond": 0.32}, "near_atoms_angstrom": {"N287": [0.0, 0.0, 0.0], "Ti117": [-0.15, -0.06, -2.09], "Zr160": [0.31, -2.07, 0.26], "Zr203": [2.04, 0.64, 0.15], "Zr285": [-0.67, 2.06, 0.28], "O233": [0.16, -1.53, 2.26], "O162": [1.45, 1.03, 2.16], "O214": [2.35, -1.57, 0.02], "O269": [1.39, 2.48, -0.14], "N106": [2.03, 0.38, -2.05], "N107": [-0.5, 2.02, -2.09], "N112": [0.34, -2.17, -1.99], "O208": [-2.59, 1.61, -0.17], "N113": [-2.13, -0.5, -2.15], "Zr200": [-0.42, 0.19, 3.12], "O246": [-1.31, 1.8, 2.25], "O188": [-1.65, -2.89, 0.14]}}}, "other_minima_without_the_electronic_search": {"r²SCAN": [{"eV_higher": 0.81, "bonded_to": "three Zr and one Ti", "spin_in_the_oxide_muB": 0.3}]}, "electrons": {"HSE06": {"oxide_edges_nearest_the_defect_in_the_clean_stack_eV": {"valence": -4.07}, "those_edges_as_the_layer_of_defects_shifts_them_eV": {"valence": -4.18, "conduction": 0.88}, "peaks_that_it_adds_in_that_gap": [{"eV": -3.88, "state": "filled", "states_on_the_near_atoms": 0.5, "mostly_on": ["N287", "O233", "Zr203"]}], "bader_electrons_gained_by_the_electrode": 0.36, "bader_charges": {"N287": -1.73, "Ti117": 1.93, "Zr160": 2.58, "Zr203": 2.5, "Zr285": 2.63}, "their_changes_from_the_clean_stack": {"Ti117": -0.03, "Zr160": -0.1, "Zr203": 0.54, "Zr285": 0.14}, "spin_on_the_near_atoms_muB": 0.01, "shift_of_the_oxide's_bands_eV_by_distance_from_that_interface": {"5 Å": -0.11, "7 Å": -0.17, "10 Å": -0.2, "12 Å": -0.17, "15 Å": -0.16}}, "LAK": {"oxide_edges_nearest_the_defect_in_the_clean_stack_eV": {"valence": -3.36}, "those_edges_as_the_layer_of_defects_shifts_them_eV": {"valence": -3.41, "conduction": 0.68}, "peaks_that_it_adds_in_that_gap": "none found", "bader_electrons_gained_by_the_electrode": 0.31, "bader_charges": {"N287": -1.74, "Ti117": 1.95, "Zr160": 2.58, "Zr203": 2.5, "Zr285": 2.63}, "their_changes_from_the_clean_stack": {"Ti117": -0.03, "Zr160": -0.09, "Zr203": 0.58, "Zr285": 0.15}, "spin_on_the_near_atoms_muB": 0.0, "shift_of_the_oxide's_bands_eV_by_distance_from_that_interface": {"5 Å": -0.05, "7 Å": -0.09, "10 Å": -0.1, "12 Å": -0.03, "15 Å": -0.02}}, "r²SCAN": {"oxide_edges_nearest_the_defect_in_the_clean_stack_eV": {"valence": -3.25}, "those_edges_as_the_layer_of_defects_shifts_them_eV": {"valence": -3.29, "conduction": 0.7}, "peaks_that_it_adds_in_that_gap": "none found", "bader_electrons_gained_by_the_electrode": 0.26, "bader_charges": {"N287": -1.7, "Ti117": 1.89, "Zr160": 2.54, "Zr203": 2.46, "Zr285": 2.59}, "their_changes_from_the_clean_stack": {"Ti117": -0.03, "Zr160": -0.09, "Zr203": 0.52, "Zr285": 0.15}, "spin_on_the_near_atoms_muB": 0.0, "shift_of_the_oxide's_bands_eV_by_distance_from_that_interface": {"5 Å": -0.04, "7 Å": -0.08, "10 Å": -0.09, "12 Å": -0.02, "15 Å": -0.01}}, "PBEsol": {"oxide_edges_nearest_the_defect_in_the_clean_stack_eV": {"valence": -2.83}, "those_edges_as_the_layer_of_defects_shifts_them_eV": {"valence": -2.85, "conduction": 0.64}, "peaks_that_it_adds_in_that_gap": "none found", "bader_electrons_gained_by_the_electrode": 0.2, "bader_charges": {"N287": -1.61, "Ti117": 1.78, "Zr160": 2.43, "Zr203": 2.35, "Zr285": 2.48}, "their_changes_from_the_clean_stack": {"Ti117": -0.03, "Zr160": -0.09, "Zr203": 0.45, "Zr285": 0.15}, "spin_on_the_near_atoms_muB": 0.0, "shift_of_the_oxide's_bands_eV_by_distance_from_that_interface": {"5 Å": -0.02, "7 Å": -0.05, "10 Å": -0.06, "12 Å": 0.0, "15 Å": 0.01}}}, "run_times": ["search of the defect's forms with the learned potential PET-MAD (286 atoms): 164 s on 16 vCPUs (Intel Xeon).", "relaxation with r²SCAN, 5 runs (286 atoms): 113 to 1,332 s each on 16 vCPUs (AMD EPYC, Intel Xeon).", "single point with r²SCAN, 2 runs (286 atoms): 1,287 to 2,444 s each on 16 vCPUs (AMD EPYC, Intel Xeon).", "relaxations with a learned potential, and not DFT (286 atoms): 14 s on one shared H100.", "single point with r²SCAN, 2 runs (286 atoms): 551 to 1,244 s each on 32 vCPUs (AMD EPYC).", "single point with HSE06, 2 runs (286 atoms): 204 to 397 s each on one H200.", "single point with LAK, 2 runs (286 atoms): 1,297 to 2,735 s each on 16 vCPUs (AMD EPYC, Intel Xeon).", "single point with PBEsol, 2 runs (286 atoms): 703 to 1,147 s each on 16 vCPUs (AMD EPYC)."]}